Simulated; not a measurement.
{"formula": "CsAcTa2O7", "space_group": "P4/mmm", "property": "effective masses", "method": {"name": "r²SCAN without spin–orbit coupling or phonons, as the bare bands' conductivity masses, averaged over each edge's carriers at 300 K", "program": "The DFT code and BoltzTraP2 26.3.1", "known_error": "In our tests against HSE06 with spin–orbit coupling, r²SCAN's mean masses were 8% off for the electrons of 12 semiconductors and 13% off for the holes of nine, which were mostly too light."}, "notes": ["A carrier's mass is the harmonic mean over directions.", "The distance to the next band is the least at one k-point, among the states within 0.1 eV of the edge.", "Spin–orbit coupling on its heavy atoms can change the masses markedly.", "Values are capped at 50 mₑ. A heavier mass is only rough, and the interpolation's noise can make it far too light.", "The remaining notes are on the crystal's structure and ground state.", "The gap in r²SCAN is typically 20 to 30% too narrow, by our tests."], "values": {"electron_mass_mₑ": 0.57, "electron_masses_by_direction_mₑ": {"in the ab plane": 0.38, "along c": "over 50"}, "electron_density_of_states_mass_mₑ": 1.4, "effective_density_of_conduction_states_at_300_K_per_cm3": 4.2e+19, "conduction_bottom_at": "Γ", "distance_to_the_next_conduction_band_eV": 0.03, "hole_mass_mₑ": 2.7, "hole_masses_by_direction_mₑ": {"in the ab plane": 1.8, "along c": "over 50"}, "hole_density_of_states_mass_mₑ": 5.0, "effective_density_of_valence_states_at_300_K_per_cm3": 2.8e+20, "valence_top_at": "M", "distance_to_the_next_valence_band_eV": 0.0}, "structure": {"cell": {"a": 3.916, "c": 11.51}, "sites": [["Cs", "1a", 0, 0, 0], ["Ac", "1b", 0, 0, 0.5], ["Ta", "2h", 0.5, 0.5, 0.2969], ["O", "1d", 0.5, 0.5, 0.5], ["O", "2h", 0.5, 0.5, 0.1426], ["O", "4i", 0, 0.5, 0.3322]], "relaxed_in": "r²SCAN", "starting_structure": "a calculated one from the Alexandria database"}, "ground_state": {"method": "r²SCAN", "program": "dft", "energy_above_hull_meV_per_atom": 0, "magnetic_order": "none"}, "notes_on_the_results": {"notes": ["Electrons, whose edge lies at Γ: 0.38 mₑ in the ab plane and over 38000 along c, with a harmonic mean of 0.57. Their density-of-states mass, with all bands and valleys, is 1.41 mₑ. At the edge's own wavevector, the next band lies 0.04 eV higher. Among the states within 0.1 eV of the edge, that vertical distance falls to about 0.03 eV.", "Holes, whose edge lies at M: 1.84 mₑ in the ab plane and 98 along c, with a harmonic mean of 2.74. Their density-of-states mass, with all bands and valleys, is 4.97 mₑ. Two bands meet at the edge, to within 5 meV."]}, "run_times": {"this_property": ["r²SCAN single point with band energies (11 atoms, 50 k-points, bands at 44 k-points): 22 s on 4 vCPUs (Intel Xeon).", "r²SCAN single point with band energies, 5 runs (11 atoms, 50 k-points): from 8 s to 33 s (both of those: bands at 320 k-points) on 16 vCPUs, summing to 83 s.", "BoltzTraP2, band interpolation and Boltzmann transport (11 atoms, 5 bands, 587 irreducible k-points): 16 s on 4 vCPUs (AMD EPYC).", "Together these used 25 vCPU-minutes."]}}